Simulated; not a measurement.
{"reaction": "[V(H₂O)₆]³⁺ + C₆H₄O₂²⁻ ⇌ [V(C₆H₄O₂)(H₂O)₄]⁺ + 2 H₂O", "what": "Binding of C₆H₄O₂²⁻, to give V(III) with 1 × catecholate, at a net charge of +1", "ligand": {"name": "catecholate", "as_a_neutral_molecule": "C₆H₆O₂", "SMILES_without_its_movable_protons,_and_with_its_donors_numbered": "[O-:1]c1ccccc1[O-:2]"}, "about": "An equilibrium in water at 25 °C and infinite dilution, of the sort that decides what wet etches, cleans and polishes dissolve and keep in solution. A complex here has one central atom, and is given in its lowest form found, with whatever number of bound waters that has. Ions and ligands are crossed to fill series, so many of these species would really precipitate, polymerise or react further, or form too slowly to be seen, and none of that is considered.", "series": ["Binding of C₆H₄O₂²⁻, to give M(III) with 1 × catecholate, at a net charge of +1", "Binding of L, with a charge of −2, to give V(III) with 1 × L, at a net charge of +1", "Binding of C₆H₄O₂²⁻, to give V(III) with n × catecholate, at a net charge of +3 − 2n"], "method": {"solvent": "There are two models of the water, both inside a continuum. The fuller one gives each solute 12 explicit outer waters, beyond any that are bound to its centre. The other has no outer waters. The continuum has no hydrogen bonds, and hydrates small or highly charged ions too weakly, so without outer waters a reaction that neutralises charge is often too favourable by many powers of ten.", "structures": "The learned potential OrbMol-v2, with a cheap continuum and corrections from DFT, searched the number of bound waters, the donors, the protons' places, the shape and the conformation. The lowest forms were then relaxed in B3LYP-D4 by PySCF, in C-PCM water with SMD's radii, with def2-SVP on H to F, def2-TZVP on heavier atoms (less the main groups' f functions), and diffuse functions on N, chalcogens and halogens. They were ranked by their free energy in ωB97M-V, the main method, less 8 kJ/mol for each bound water, which is our estimate of its gain from outer waters. The lowest was given outer waters, as were any close second and any likely form with one or two more bound waters, which may last only among outer ones. The lowest of those was then taken, by that method and the potential's vibrations, or by DFT's own where those were in doubt. It's used in every method. The model with no outer waters uses the form from which that cluster was begun, which needn't be its own lowest. Except under its clusters, a species is described below as it is with no outer waters.", "outer_waters": "The learned potential searched about 250 arrangements of the outer waters on that form, and B3LYP-D4 relaxed the whole of the likeliest cluster in which the solute keeps its protons and ligands. Its vibrations are from one-sided differences of DFT's forces, less the potential's estimate of their anharmonic error. A solute X has the chemical potential of X(H₂O)₁₂, less that of (H₂O)₁₂ at a twelfth of the liquid's concentration. One minimum so stands for the liquid's many arrangements. Bound waters may come off as it relaxes, which leaves more than 12 outer ones, and those further ones are subtracted at water's own chemical potential. The solute's conformation isn't searched again among the waters, so it may keep an inner hydrogen bond that they would really open. A free ligand, or an ion with only water's ligands, usually has the mean of two or three independent searches. Any CCSD(T) value with outer waters is ωB97M-V's, plus what CCSD(T) changes in the reaction without them, in which each proton is for this counted as H₃O⁺ less H₂O. There is none if a species has another form among the waters.", "free_energies": "All methods share the terms for nuclear motion: a rigid rotor with B3LYP-D4's unscaled harmonic vibrations, from differences of its forces, with Grimme's free-rotor entropy for modes under about 100 cm⁻¹. Small imaginary wavenumbers, which waters' nearly free turns often give, count as real. The terms include the spin's multiplicity and the symmetry number, which for a complex and its clusters is that of its donors on the nearest ideal polyhedron, halved if it's chiral and its ligand isn't. A linear complex has the whole molecule's, if that is larger. Other forms, conformers and orbital degeneracy aren't counted. Solutes are at 1 mol/L, and water is the pure liquid.", "energies": "Final energies are single points by PySCF, in the def2-TZVPD basis with density fitting, in SMD's continuum of water at 25 °C, with SMD18's radii for Br and I and at least 2 Å for each metal. Elements past Kr have def2's scalar-relativistic core potentials, and there is no other relativity, no spin–orbit coupling and no counterpoise correction. The second continuum is C-PCM, with 1.2 times the van der Waals radii (1.32 Å for H, and at least 2.4 Å for metals) and no surface tensions. The values in a vacuum are on the same structures. There most ions with two or more negative charges don't bind their last electrons, which only the basis holds in. Open shells are unrestricted. Several fillings of the centre's open shell were tried where its levels lie close.", "water": "With outer waters, a water molecule's chemical potential is the step from (H₂O)₁₂ to (H₂O)₁₃, by the means of about 16 searches of each. Without them, it's that of one molecule in the continuum, at 55.34 mol/L.", "properties": "Charges, spins and Wiberg's bond orders are of ωB97M-V's orbitals in SMD, in intrinsic atomic orbitals that are built on the free atoms' Hartree–Fock orbitals. The frontier levels are that calculation's too, where the lowest empty one is often a diffuse state, and the dipole is about the centre of mass.", "tests": "Of 464 species that were searched again with twice the starts, 13 came out over 14 kJ/mol lower with outer waters, which is 2.5 powers of ten in a constant, and 13 as much higher. The largest fall was 25 kJ/mol. Of 925 searches of outer waters on ions that had several, 1 ended over 25 kJ/mol above their middle one, or the lower of two. Such a stray is left out, but wouldn't be noticed in a complex with a ligand, which nearly always has only one. In 189 reactions with no outer waters, ωB97M-V/def2-QZVPPD was 2.9 kJ/mol from the main method on average (4.2% of their free energies' mean size). In 189 reactions with no outer waters, ωB97M-V by Psi4 was 0.9 kJ/mol from the main method on average (1.3% of their free energies' mean size).", "runs": "The runs below include those on rival forms, whose warnings needn't apply to the forms that are used."}, "results": [{"model": "with 12 outer waters", "equation": "[V(H₂O)₆]³⁺ + C₆H₄O₂²⁻ ⇌ [V(C₆H₄O₂)(H₂O)₄]⁺ + 2 H₂O", "known_error": "Against 553 binding constants that were measured, or follow from measured constants, ωB97M-V's values with 12 outer waters were 2.5 powers of ten off on average (50% of their mean size), with a mean error of +1.8. The other methods' average misses were: PBE0-D3(BJ) 3.3, r²SCAN-D4 2.9, CCSD(T) 2.5 (on 131). Between like-charged cases that differ only in the ion or the ligand, the 2741 changes were off by 67% of their measured mean size, and 92% of the 1754 of a power of ten or more had the right sign. Within one oxidation state, the 2708 changes were off by 67% of their measured mean size, and 92% of the 1736 of a power of ten or more had the right sign. The check of ωB97M-V, whose marks were 2 powers of ten, 50% and 85%, was missed. For the 172 with a ligand that we class, like this one, as binding by two donors, the mean error was +2.3, with a standard deviation of 1.8. For the 22 with this case's charges, the mean error was +1.6, with a standard deviation of 1.7. For the 9 with this ligand, the mean error was +2.7, with a standard deviation of 2.2. Too few have this ion to give an error for those.", "scatter": "Independent searches of one solute's outer waters scatter by about 6 kJ/mol, which here is a standard deviation of about 1.3 in the value.", "log₁₀ K of binding": {"ωB97M-V": 23.6, "PBE0-D3(BJ)": 24.1, "r²SCAN-D4": 23.3}, "agreement": "The 3 methods agree in sign, and span 0.8, or 3% of ωB97M-V's value. They share the structures and the model of the water, whose errors aren't in that spread."}, {"model": "with no outer waters", "equation": "[V(H₂O)₆]³⁺ + C₆H₄O₂²⁻ ⇌ [V(C₆H₄O₂)(H₂O)₄]⁺ + 2 H₂O", "known_error": "Against 553 binding constants that were measured, or follow from measured constants, ωB97M-V's values with no outer waters were 9.3 powers of ten off on average (185% of their mean size), with a mean error of +9.3. The other methods' average misses were: PBE0-D3(BJ) 10.0, r²SCAN-D4 10.1, LC-ωPBE-D3(BJ) 10.4, CCSD(T) 9.1 (on 188). Between like-charged cases that differ only in the ion or the ligand, the 2741 changes were off by 121% of their measured mean size, and 93% of the 1754 of a power of ten or more had the right sign. Within one oxidation state, the 2708 changes were off by 120% of their measured mean size, and 93% of the 1736 of a power of ten or more had the right sign. The check of ωB97M-V, whose marks were 2 powers of ten, 50% and 85%, was missed. For the 172 with a ligand that we class, like this one, as binding by two donors, the mean error was +9.8, with a standard deviation of 4.6. For the 22 with this case's charges, the mean error was +14.4, with a standard deviation of 6.3. For the 9 with this ligand, the mean error was +15.7, with a standard deviation of 6.3. Too few have this ion to give an error for those.", "log₁₀ K of binding": {"ωB97M-V": 45.0, "PBE0-D3(BJ)": 45.7, "r²SCAN-D4": 47.2, "LC-ωPBE-D3(BJ)": 45.8}, "agreement": "The 4 methods agree in sign, and span 2.2, or 5% of ωB97M-V's value. They share the structures and the model of the water, whose errors aren't in that spread.", "in_another_continuum": {"ωB97M-V in C-PCM": 62.6}}], "free_energy's_parts_kJ_per_mol": {"ωB97M-V energy in a vacuum": -2694.4, "ωB97M-V SMD solvation": 2450.6, "B3LYP-D4 nuclear motion, with spin and symmetry": -13.1, "total with no outer waters": -256.9, "ωB97M-V change to the model with outer waters": 122.0, "total with 12 outer waters": -134.9}, "species": [{"species": "[V(H₂O)₆]³⁺", "spin": "triplet", "spins_tried": ["triplet"], "ωB97M-V_⟨S²⟩": 2.004, "coordination_number": 6, "shape": "octahedral", "bonds_to_the_centre": [{"donor": "H₂O", "B3LYP-D4_lengths_Å": [2.014, 2.016, 2.017, 2.018, 2.018, 2.019], "ωB97M-V_bond_orders": [0.4, 0.39, 0.39, 0.39, 0.39, 0.39]}], "ωB97M-V_charges_e": {"V": 1.59, "H₂O, on average": 0.24}, "ωB97M-V_spin_on_the_centre": 1.97, "most_positive_proton": {"on": "O", "ωB97M-V_charge_e": 0.457, "B3LYP-D4_bond_length_Å": 0.973}, "ωB97M-V_levels_eV": {"highest filled": -11.356, "lowest empty": -1.469}, "ωB97M-V_dipole_D": 0.09, "ωB97M-V_SMD_solvation_energy_kJ_per_mol": -1958.1, "B3LYP-D4_zero_point_energy_kJ_per_mol": 390.8, "B3LYP-D4_symmetric_stretch_of_the_bonds_to_the_centre_cm⁻¹": 462, "symmetry_number": 24, "searched": {"relaxations by the learned potential": 396, "constitutions ranked by DFT": 11, "forms that DFT began to relax": 12}, "other_forms": [{"form": "[V(H₂O)₇]³⁺", "spin": "triplet", "shape": "capped octahedral", "donors": {"H₂O": 7}, "free_energy_above_it_with_no_outer_waters_kJ_per_mol": {"ωB97M-V": 31.0, "PBE0-D3(BJ)": 37.1, "r²SCAN-D4": 25.1, "LC-ωPBE-D3(BJ)": 40.8}}], "its_clusters_with_outer_waters": [{"hydrogen_bonds_given_to_the_outer_waters": 12, "hydrogen_bonds_taken_from_them": 0, "ωB97M-V_charge_on_them_e": 1.01, "B3LYP-D4_bonds_to_the_centre_Å": {"H₂O": [1.997, 2.002, 2.017, 2.025, 2.027, 2.049]}, "ωB97M-V_chemical_potential_less_that_with_no_outer_waters_kJ_per_mol": -100.6}, {"hydrogen_bonds_given_to_the_outer_waters": 12, "hydrogen_bonds_taken_from_them": 0, "ωB97M-V_charge_on_them_e": 1.0, "B3LYP-D4_bonds_to_the_centre_Å": {"H₂O": [1.995, 2.015, 2.022, 2.028, 2.03, 2.049]}, "ωB97M-V_chemical_potential_less_that_with_no_outer_waters_kJ_per_mol": -93.8}, {"hydrogen_bonds_given_to_the_outer_waters": 12, "hydrogen_bonds_taken_from_them": 0, "ωB97M-V_charge_on_them_e": 1.02, "B3LYP-D4_bonds_to_the_centre_Å": {"H₂O": [1.991, 2.0, 2.016, 2.017, 2.039, 2.046]}, "ωB97M-V_chemical_potential_less_that_with_no_outer_waters_kJ_per_mol": -111.9}]}, {"species": "C₆H₄O₂²⁻", "spin": "singlet", "ωB97M-V_most_negative_donor's_charge_e": -0.92, "ωB97M-V_levels_eV": {"highest filled": -6.271, "lowest empty": 1.374}, "ωB97M-V_dipole_D": 12.17, "ωB97M-V_SMD_solvation_energy_kJ_per_mol": -926.7, "B3LYP-D4_zero_point_energy_kJ_per_mol": 218.0, "symmetry_number": 2, "searched": {"relaxations by the learned potential": 132, "constitutions ranked by DFT": 1, "forms that DFT began to relax": 3}, "its_clusters_with_outer_waters": [{"hydrogen_bonds_given_to_the_outer_waters": 0, "hydrogen_bonds_taken_from_them": 6, "ωB97M-V_charge_on_them_e": -0.68, "ωB97M-V_chemical_potential_less_that_with_no_outer_waters_kJ_per_mol": -67.7}, {"hydrogen_bonds_given_to_the_outer_waters": 0, "hydrogen_bonds_taken_from_them": 6, "ωB97M-V_charge_on_them_e": -0.68, "ωB97M-V_chemical_potential_less_that_with_no_outer_waters_kJ_per_mol": -67.4}, {"hydrogen_bonds_given_to_the_outer_waters": 0, "hydrogen_bonds_taken_from_them": 6, "ωB97M-V_charge_on_them_e": -0.65, "ωB97M-V_chemical_potential_less_that_with_no_outer_waters_kJ_per_mol": -65.4}]}, {"species": "[V(C₆H₄O₂)(H₂O)₄]⁺", "spin": "triplet", "spins_tried": ["triplet"], "ωB97M-V_⟨S²⟩": 2.014, "coordination_number": 6, "shape": "octahedral", "opposite_each_other": ["H₂O and H₂O", "H₂O and phenolic O of C₆H₄O₂", "H₂O and phenolic O of C₆H₄O₂"], "bonds_to_the_centre": [{"donor": "phenolic O of C₆H₄O₂", "B3LYP-D4_lengths_Å": [1.923, 1.926], "ωB97M-V_bond_orders": [0.64, 0.64]}, {"donor": "H₂O", "B3LYP-D4_lengths_Å": [2.078, 2.095, 2.114, 2.118], "ωB97M-V_bond_orders": [0.33, 0.31, 0.27, 0.27]}], "ωB97M-V_charges_e": {"V": 1.46, "C₆H₄O₂": -1.17, "H₂O, on average": 0.18}, "ωB97M-V_spin_on_the_centre": 2.0, "most_positive_proton": {"on": "O", "ωB97M-V_charge_e": 0.445, "B3LYP-D4_bond_length_Å": 0.972}, "ωB97M-V_levels_eV": {"highest filled": -7.772, "lowest empty": -0.124}, "ωB97M-V_dipole_D": 16.99, "ωB97M-V_SMD_solvation_energy_kJ_per_mol": -372.7, "B3LYP-D4_zero_point_energy_kJ_per_mol": 487.9, "symmetry_number": 2, "searched": {"relaxations by the learned potential": 176, "constitutions ranked by DFT": 20, "forms that DFT began to relax": 9}, "other_forms": [{"form": "[V(C₆H₅O₂)(OH)(H₂O)₃]⁺", "spin": "triplet", "shape": "octahedral", "donors": {"phenolic OH of C₆H₅O₂": 1, "phenolic O of C₆H₅O₂": 1, "H₂O": 3, "OH": 1}, "the_ligands'_movable_protons_are_on": {"phenolic O, bound to the centre": 1}, "free_energy_above_it_with_no_outer_waters_kJ_per_mol": {"ωB97M-V": 11.8, "PBE0-D3(BJ)": 16.0, "r²SCAN-D4": 18.8, "LC-ωPBE-D3(BJ)": 10.3}}, {"form": "[V(C₆H₅O₂)(OH)(H₂O)₄]⁺", "spin": "triplet", "shape": "octahedral", "donors": {"phenolic O of C₆H₅O₂": 1, "H₂O": 4, "OH": 1}, "the_ligands'_movable_protons_are_on": {"phenolic O": 1}, "free_energy_above_it_with_no_outer_waters_kJ_per_mol": {"ωB97M-V": 20.6, "PBE0-D3(BJ)": 24.1, "r²SCAN-D4": 25.2, "LC-ωPBE-D3(BJ)": 23.7}}], "B3LYP-D4_harmonic_wavenumbers_cm⁻¹": "22i 43 72 95 101 124 139 143 160 163 168 173 190 224 280 291 318 331 333 352 367 394 406 427 447 464 537 545 578 588 611 620 629 647 653 758 765 816 871 871 949 991 1034 1108 1142 1218 1278 1281 1363 1478 1488 1580 1584 1587 1587 1617 1627 3171 3179 3186 3195 3735 3738 3743 3744 3809 3810 3819 3820", "B3LYP-D4_atoms_Å": "V 0.000 0.000 0.000; O 1.078 1.107 1.145; C 0.347 2.048 1.772; C 0.877 3.122 2.495; C 0.004 4.022 3.124; C -1.384 3.848 3.036; C -1.924 2.772 2.317; C -1.062 1.871 1.682; O -1.455 0.790 0.985; H 1.961 3.247 2.557; H 0.413 4.865 3.686; H -2.054 4.556 3.530; H -3.005 2.625 2.243; O -0.094 1.427 -1.507; O 1.667 -0.773 -1.054; O 0.172 -1.728 1.173; O -1.331 -1.193 -1.129; H 0.628 2.076 -1.549; H -0.920 1.933 -1.584; H 2.486 -0.250 -1.065; H 1.933 -1.692 -0.890; H 0.841 -1.700 1.877; H -0.645 -2.047 1.593; H -2.020 -0.759 -1.659; H -0.979 -1.914 -1.676", "forms_compared_with_outer_waters": {"about": "Each is from its own search, and as DFT left it. Their free energies are by ωB97M-V and the learned potential's vibrations, and are unsure by about 10 kJ/mol. ", "forms": [{"form": "[V(C₆H₄O₂)(H₂O)₄]⁺", "spin": "triplet", "shape": "octahedral", "donors": {"phenolic O of C₆H₄O₂": 2, "H₂O": 4}, "free_energy_kJ_per_mol": 0}, {"form": "[V(C₆H₅O₂)(OH)(H₂O)₃]⁺", "spin": "triplet", "shape": "octahedral", "donors": {"phenolic OH of C₆H₅O₂": 1, "phenolic O of C₆H₅O₂": 1, "H₂O": 3, "OH": 1}, "the_ligands'_movable_protons_are_on": {"phenolic O, bound to the centre": 1}, "free_energy_kJ_per_mol": 34}, {"form": "[V(C₆H₅O₂)(OH)(H₂O)₄]⁺", "spin": "triplet", "shape": "octahedral", "donors": {"phenolic O of C₆H₅O₂": 1, "H₂O": 4, "OH": 1}, "the_ligands'_movable_protons_are_on": {"phenolic O": 1}, "free_energy_kJ_per_mol": 46}]}, "its_clusters_with_outer_waters": [{"hydrogen_bonds_given_to_the_outer_waters": 8, "hydrogen_bonds_taken_from_them": 4, "ωB97M-V_charge_on_them_e": 0.41, "B3LYP-D4_bonds_to_the_centre_Å": {"phenolic O of C₆H₄O₂": [1.946, 1.993], "H₂O": [2.041, 2.051, 2.055, 2.079]}, "ωB97M-V_chemical_potential_less_that_with_no_outer_waters_kJ_per_mol": -65.0}], "the_first_cluster's_B3LYP-D4_atoms_Å": "V 0.000 0.000 0.000; O 0.990 1.063 1.365; C 0.192 2.027 1.878; C 0.646 3.134 2.600; C -0.283 4.063 3.093; C -1.653 3.885 2.869; C -2.118 2.775 2.147; C -1.198 1.847 1.651; O -1.527 0.744 0.950; H 1.718 3.263 2.770; H 0.070 4.931 3.655; H -2.370 4.615 3.254; H -3.184 2.625 1.962; O -0.001 1.587 -1.306; O 1.742 -0.667 -0.827; O 0.018 -1.763 1.102; O -1.157 -0.979 -1.382; H 0.671 2.316 -1.161; H -0.901 2.008 -1.440; H 2.477 -0.055 -1.082; H 1.831 -1.548 -1.290; H 0.559 -1.664 1.927; H -0.871 -2.108 1.382; H -2.075 -0.662 -1.574; H -1.101 -1.954 -1.571; O 3.682 1.406 1.488; H 4.024 0.656 1.997; H 2.696 1.292 1.493; O 1.590 -0.955 3.158; H 1.129 -0.838 4.002; H 1.454 -0.109 2.671; O -0.873 -3.580 -1.904; H -1.285 -4.120 -1.175; H -1.280 -3.886 -2.729; O -3.826 -0.518 0.988; H -3.002 0.050 1.060; H -4.479 -0.127 1.587; O 1.920 3.380 -1.014; H 1.972 3.645 -0.082; H 2.644 2.722 -1.133; O -2.423 -2.709 1.767; H -3.045 -1.973 1.532; H -2.550 -2.876 2.713; O 3.640 1.220 -1.182; H 3.864 1.252 -0.214; H 4.478 1.122 -1.659; O -2.450 2.563 -1.636; H -2.700 2.980 -0.796; H -2.967 1.724 -1.666; O -3.634 0.063 -1.658; H -3.946 -0.169 -0.749; H -4.308 -0.257 -2.276; O 1.811 -3.019 -2.042; H 2.327 -3.688 -1.568; H 0.872 -3.322 -1.984; O -1.962 -4.888 0.176; H -2.782 -5.362 -0.031; H -2.232 -4.142 0.764; O 0.833 0.555 -3.827; H 1.230 -0.305 -3.627; H 0.535 0.886 -2.954"}], "run_times": ["a search by a learned potential (OrbMol-v2, with a cheap continuum), with single points by B3LYP-D4 in C-PCM water in PySCF, 3 runs (3 to 22 atoms): 18 to 143 s each on 8 vCPUs (AMD EPYC).", "relaxation of the likeliest forms by B3LYP-D4 in C-PCM water, in PySCF, 2 runs (22 atoms): 965 to 1,194 s each on 8 vCPUs (AMD EPYC, Intel Xeon).", "a search by a learned potential (OrbMol-v2, with a cheap continuum), with single points and forces by B3LYP-D4 in C-PCM water in PySCF, 3 runs (22 to 31 atoms): 249 to 2,393 s each on 8 vCPUs (AMD EPYC).", "relaxation of the likeliest forms by B3LYP-D4 in C-PCM water, in PySCF, 2 runs (3 to 12 atoms): 17 to 85 s each on 4 vCPUs (AMD EPYC).", "vibrations by B3LYP-D4 in C-PCM water, in PySCF, 2 runs (3 to 12 atoms): 5 to 221 s each on 4 vCPUs (AMD EPYC).", "def2-TZVPD single points in PySCF, in four functionals in SMD water, and in ωB97M-V also in C-PCM and a vacuum, 8 runs (3 to 25 atoms): 11 to 1,658 s each on 4 vCPUs (AMD EPYC, Intel Xeon).", "vibrations by B3LYP-D4 in C-PCM water, in PySCF, 4 runs (19 to 25 atoms): 336 to 1,115 s each on 16 vCPUs (AMD EPYC, Intel Xeon).", "a search of outer waters by a learned potential (OrbMol-v2, with a cheap continuum), 9 runs (48 to 64 atoms): 601 to 1,918 s each on 32 vCPUs (AMD EPYC, Intel Xeon).", "relaxation with outer waters by B3LYP-D4 in C-PCM water, in PySCF, 6 runs (48 to 55 atoms): 545 to 1,602 s each on 16 vCPUs (AMD EPYC, Intel Xeon).", "vibrations with outer waters by B3LYP-D4 in C-PCM water, in PySCF, 20 runs (48 to 61 atoms): 985 to 2,470 s each on 32 vCPUs (AMD EPYC, Intel Xeon).", "def2-TZVPD single points in PySCF, in three functionals in SMD water, 6 runs (48 to 55 atoms): 778 to 1,705 s each on 16 vCPUs (AMD EPYC, Intel Xeon).", "relaxation of the likeliest forms by B3LYP-D4 in C-PCM water, in PySCF (28 atoms): 1,620 s on 16 vCPUs (AMD EPYC).", "def2-TZVPD single points in PySCF, in four functionals in SMD water, and in ωB97M-V also in C-PCM and a vacuum, 2 runs (28 atoms): 1,425 to 1,426 s each on 8 vCPUs (Intel Xeon).", "vibrations by B3LYP-D4 in C-PCM water, in PySCF (28 atoms): 1,018 s on 32 vCPUs (AMD EPYC).", "relaxation with outer waters by B3LYP-D4 in C-PCM water, in PySCF, 3 runs (61 to 64 atoms): 1,179 to 1,819 s each on 32 vCPUs (AMD EPYC).", "def2-TZVPD single points in PySCF, in three functionals in SMD water, 3 runs (61 to 64 atoms): 1,195 to 1,855 s each on 32 vCPUs (AMD EPYC)."]}